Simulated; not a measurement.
{"formula": "Sc6IrSb2", "space_group": "P-62m", "property": "electric field gradients and quadrupole couplings", "method": {"name": "r²SCAN", "program": "dft", "known_error": "These runs use the DFT code's usual PAW data, as the ground state did."}, "notes": ["The gradients are for atoms at rest. Vzz is the tensor's principal value of largest size. A coupling is the size of eQVzz/h, for the isotope's tabulated quadrupole moment Q (Stone, IAEA, INDC(NDS)-0833, 2021). A site's number counts its element's sites in the structure's order.", "Spin–orbit coupling is left out, which can move the gradients at and beside Ir and Sb. In our tests it moved some heavy elements' by next to nothing, and Bi's in Bi₂Se₃ by over half.", "The gradients are those of the magnetic state, whose order, uneven filling of the orbitals or slight distortion can give a site a gradient or an asymmetry that the structure's symmetry forbids. Where it makes a site's atoms differ, the largest is given. An NQR line leaves out the hyperfine field of that order, which would split it."], "caution": "Some of these results are doubtful; see the notes after them.", "structure": {"cell": {"a": 7.682, "c": 3.946}, "sites": [["Sc", "3f", 0.3928, 0, 0], ["Sc", "3g", 0.7611, 0, 0.5], ["Ir", "1a", 0, 0, 0], ["Sb", "2d", "1/3", "2/3", 0.5]], "relaxed_in": "r²SCAN", "starting_structure": "a calculated one, made by putting other elements into a structure from the Materials Project or the Crystallography Open Database and relaxing it with the learned potential PET-OMat"}, "values": {"sites": {"Sc1": {"Vzz_1e21_V_per_m2": -2.23, "asymmetry": 0.51, "isotope": "45Sc", "quadrupole_coupling_size_MHz": 11.9, "highest_NQR_line_MHz": 2.47}, "Sc2": {"Vzz_1e21_V_per_m2": 2.15, "asymmetry": 0.32, "isotope": "45Sc", "quadrupole_coupling_size_MHz": 11.4, "highest_NQR_line_MHz": 2.42}, "Ir": {"Vzz_1e21_V_per_m2": 21.1, "asymmetry": 0.0, "Vzz_axis": "along c", "isotope": "191Ir", "quadrupole_coupling_size_MHz": 416, "highest_NQR_line_MHz": 208}, "Sb": {"Vzz_1e21_V_per_m2": -0.35, "asymmetry": 0.0, "isotope": "121Sb", "quadrupole_coupling_size_MHz": 4.53, "highest_NQR_line_MHz": 1.36}}}, "ground_state": {"method": "r²SCAN", "program": "dft", "energy_above_hull_meV_per_atom": 5, "magnetic_order": "ferromagnetic", "kind_of_order_is_decided_in_this_method": false}, "notes_on_the_results": {"notes": ["By Löwdin's projections in the DFT code, Ir's d orbitals hold 8.09 electrons, and dxy + dx²−y² − (dxz + dyz)/2 − dz² is 0.00, with z along the axis of Vzz. These counts move charge from anions to cations, so they compare only between sites with like neighbours, and to about 0.03 electron. A positive imbalance makes Vzz more positive, but uneven p orbitals, which aren't counted, often outweigh it.", "The gradient at Ir is less sure than the known error says.", "At Sc1, Sc2 and Sb, a coarser mesh of k-points may change the gradient by up to a quarter, or by 0.04 × 10²¹ V/m² where it is small.", "The remaining notes are on the crystal's structure and ground state.", "The magnetic order is undecided, since the lowest states are too close to rank with confidence. DFT often gives a metal weak moments that the real one lacks, so this one's may not be real."]}, "run_times": {"this_property": ["r²SCAN single point with electric field gradients (9 atoms, 2,541 k-points, spin-polarised): 4.2 min on 16 vCPUs (Intel Xeon).", "r²SCAN single point with electric field gradients on a coarser k-mesh as a check (9 atoms, 1,296 k-points, spin-polarised): 3.2 min on 4 vCPUs (Intel Xeon).", "r²SCAN single point (9 atoms, 624 k-points, spin-polarised): 3.0 min on 4 vCPUs (AMD EPYC).", "Together these used 92 vCPU-minutes."]}}